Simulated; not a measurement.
{"formula": "CuAu2Zn3", "space_group": "Cmmm", "property": "Mössbauer parameters", "of": {"nucleus": "197Au"}, "method": {"name": "r²SCAN", "program": "dft", "known_error": "Those of linear gold(I) were 11 to 38% too small, and those of square-planar gold(III) up to 1.9 mm/s off, most of all where the measured one is near zero."}, "notes": ["Spin–orbit coupling is left out, which can move the gradients at and beside Au. In our tests it moved some heavy elements' by next to nothing, and Bi's in Bi₂Se₃ by over half."], "values": {"sites": {"Au": {"isomer_shift_mm_per_s": null, "quadrupole_splitting_mm_per_s": 0.82, "Vzz_1e21_V_per_m2": 7.74, "asymmetry": 0.04, "Vzz_axis": "along c"}}}, "structure": {"cell": {"a": 4.058, "b": 12.234, "c": 3.54}, "sites": [["Cu", "2a", 0, 0, 0], ["Au", "4i", 0, 0.3381, 0], ["Zn", "2c", 0.5, 0, 0.5], ["Zn", "4j", 0, 0.1589, 0.5]], "relaxed_in": "r²SCAN", "starting_structure": "a calculated one from the Alexandria database"}, "ground_state": {"method": "r²SCAN", "program": "dft", "energy_above_hull_meV_per_atom": 16, "magnetic_order": "none"}, "notes_on_the_results": {"notes": ["The parameters are for atoms at rest. Velocities are for the γ ray of 77.3 keV. The splitting has the sign of eQVzz, for the ground level's tabulated quadrupole moment Q of +547 mb (Stone, IAEA, INDC(NDS)-0833, 2021).", "At Au the isomer shift comes out as +2.33 mm/s.", "At Au, a coarser mesh of k-points changes the quadrupole splitting by 0.05 mm/s.", "By Löwdin's projections in the DFT code, Au's d orbitals hold 9.77 electrons, and dxy + dx²−y² − (dxz + dyz)/2 − dz² is 0.00, with z along the axis of Vzz. These counts move charge from anions to cations, so they compare only between sites with like neighbours, and to about 0.03 electron. A positive imbalance makes Vzz more positive, but uneven p orbitals, which aren't counted, often outweigh it.", "The isomer shift is against a source in Pt, from the density at the nucleus by a straight line that is fitted to the measured shifts of 12 sites. It misses those by nearly a fifth of their range, so the shift isn't given as a value."]}, "run_times": {"this_property": ["r²SCAN single point with electric field gradients (6 atoms, 4,500 k-points): 88 s on 4 vCPUs (Intel Xeon).", "r²SCAN single point with electric field gradients on a coarser k-mesh as a check (6 atoms, 2,112 k-points): 65 s on 4 vCPUs (Intel Xeon).", "r²SCAN single point (6 atoms, 972 k-points): 26 s on 4 vCPUs (AMD EPYC).", "Together these used 12 vCPU-minutes."]}}